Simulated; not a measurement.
{"film": "amorphous In–Ga–Zn oxide (In:Ga:Zn = 2:1:3)", "defect": "one F in place of an O", "series": "F atoms in place of O in amorphous In–Ga–Zn oxide (In:Ga:Zn = 2:1:3), from site to site", "method": "Plane-wave PAW DFT in our DFT code, at the one k-point (¼, ¼, ¼) and at the film's own fixed lattice. r²SCAN found the structures, with the middle of a smooth cutoff at 330 eV in the searches and then at 540 eV. HSE06, DD-PBE0 and HISS are single points at those structures, at 510 eV. DD-PBE0 has 1/ε∞ = 0.26 of exact exchange, by the film's calculated ε∞, and HISS is a double range-separated hybrid. An even number of electrons was relaxed without spin, and then tested for a lower magnetic state in r²SCAN, but not in the hybrids. \"HSE06, relaxed\" is no single point, but has each structure converged again in HSE06. At each charge DFT relaxed starting structures about the site. Where a first round of those gave a form of the wanted sort, with an even number of electrons, a learned potential proposed more. The lowest form of that sort was taken, which needn't be the lowest in the cell. Where hops were searched, it then settled, step by step, into any lower minimum that it reaches with its charge kept, either over less than 0.2 eV or, if that minimum is no hop away, by a way no higher than its lowest hop. The film wasn't annealed about it. At +1 it's the ion F⁻ at the chosen O's site, or within 2.5 Å of it. At −1, r²SCAN searched for a form that traps two further electrons on metals, of which one lies within 4.2 Å of that site or of the ion. Where there is none, or the level (+1/−1) lies over the conduction edge, it's a shallow donor as far as this search shows, and any such trap is at most metastable. Its starts had the ion at or beside its site, so that form and level are for an ion that has had no time to diffuse away. Parting into a neutral vacancy and a distant ion is often lower, and is estimated apart, where both were calculated. That adds the vacancy's formation energy to that of the added ion that is its cell's lowest in r²SCAN, with no interaction or barrier. Charge 0 wasn't searched, since all three traps of one electron that we tested gave it to the band in a larger cell. A formation energy has the Fermi level at the same method's conduction edge, counts F from ½F₂ and O from ½O₂ at rest, and has Kumagai and Oba's correction for a charge's images. A level (q/q′) is the Fermi level at which those charges' lowest forms tie. Unless they say otherwise, levels are counted from the same method's conduction edge in the perfect cell, with its atoms at rest, so a positive one is in the band. The valence edge is that cell's highest filled level, and a level under it means that the holes would rather be in the band. Two charges' forms may lie at different places, and what is calculated from both then includes the energy of that move. The edges are from a 2×2×2 mesh through Γ. Electrons that spread over more than a quarter of the atoms are the band's, and give no value. Atoms' charges and spins, lengths and harmonic wavenumbers are r²SCAN's, the last with all but the defect's own atoms held. A free energy adds the ideal gases, those atoms' modes and an O₂'s spin states, less the chosen O's three modes for each O of the film that those atoms include or replace, and no other change in the film's vibrations or edges. To see whether the glass itself had relaxed, each of r²SCAN's forms was undone and relaxed, which can miss a gain. A form one hop away wasn't, and may include one. It's the end of a hop that was recorded, and others may end lower. In, Ga and Zn count as bonded to O, F or N within 2.65, 2.35 and 2.5 Å, and to Cl within 0.35 more. Two anions are bonded within 2.1 Å, or 2.3 with Cl. A metal's count of O leaves out an added O₂. Its bond to O is broken or made if it passes that length by 0.15 Å on both sides. Coordinates are in Å from the middle of the defect's anions, or from the O that has most of a lone hole, as are a form's distances to the chosen site and to other forms. The film's change leaves out any atom that is added or taken out, with its bonds.", "film's_making": "The film is modelled by 7 cubic, periodic and stoichiometric cells of 162 atoms, with no surface and no hydrogen of their own. A learned potential cooled each from a melt, at 10 K/ps from 1,900 to 700 K, at no pressure. 3 more of this film's cells were dropped for beginning to crystallise. r²SCAN relaxed the cells to zero pressure, though a cube keeps a shear stress of about 1 GPa, and aged them: it put a vacancy (neutral, and +2) or a proton at each O, or a hydride beside each metal atom, relaxed, undid that and relaxed again, and kept any form that was over 0.04 eV lower with no O–O or metal–metal bond. A wider search can still find lower ones. A sputtered or ALD film isn't made so, and its structure may differ.", "known_errors": "At 30 sites of ten such defects in three compositions, r²SCAN's search was repeated with up to twice the starts and other random shakes. Of their 55 forms, 51 kept their energy within 0.05 eV. The other four differed by 0.3 to 0.5 eV (20 to 35% of r²SCAN's mean gap), two each way, so a search can miss a lower form. The two that fell were among the five traps beside F or Cl, so the level (+1/−1) may well be too high, there by 0.15 eV. In cells four times as large, relaxed again in r²SCAN at the lower cutoff and with no new search, 55 formation energies moved by 0.13 eV, and 39 levels by 0.12 (root mean squares; both about 9% of that gap). Those of charged added O, of two holes and of two trapped electrons moved by up to 0.5. At the same structures, 16 r²SCAN levels differed in VASP by 0.04 eV, and 47 formation energies by 0.08 (root mean squares; 3 and 6% of that gap). From each method's conduction edge, 27 two-electron levels of added O, and of N, F or Cl in an O's place, lay on average 0.60 eV higher in r²SCAN than in the RPA with G₀W₀'s edge, and 0.42 higher in HSE06 (20 and 14% of G₀W₀'s gap). DD-PBE0's and HISS's differed from the RPA's by 2 and 4% of it (root mean squares).", "lab_check": "No energy or level of this defect in an amorphous film was compared with a measurement, so those and their trends with composition are unchecked. In crystals, the enthalpies of making ZnF₂ and GaF₃ from their metals' oxides and F₂, with O₂ given off, were compared with measured ones, at 298 K and with r²SCAN's harmonic modes. HSE06's were 2.5% off (0.05 eV for each F; a root mean square), within our bar of 0.2 eV, r²SCAN's and DD-PBE0's 3%, and HISS's 6%. In crystalline In₂O₃ and ZnO, r²SCAN's search found no form that traps further electrons. That agrees with measured films of In₂O₃ and (Mg,Zn)O, in which F is a shallow donor, though most of their F gives no carrier. HSE06's gap of amorphous InGaZnO₄ is 21% under measured ones, and DD-PBE0's and HISS's are 8 to 9% over.", "cell": {"atoms": "In24 Ga12 Zn36 O90", "side_Å": 12.76, "film's_density_g/cm³": 6.06}, "site": "cell 7, site 161 (In2Zn2), an O that was chosen at random, apart from its cell's others", "that_O_in_the_perfect_film": {"its_metals_(and_how_many_O_each_has)": "Zn at 1.98 Å (4 O), Zn at 2.08 Å (5 O), In at 2.17 Å (6 O), In at 2.22 Å (6 O)", "Bader_charge_e": -1.29, "electron's_potential_energy_over_the_mean_at_O_eV": 0.21, "atoms_within_3.5_Å_of_it_xyz": "O 0.00 0.00 0.00; Zn 0.52 -1.24 1.44; Zn -2.03 -0.30 -0.39; In 0.71 0.28 -2.03; In -0.35 2.16 0.35; O -2.24 1.67 -0.69; O -0.53 1.68 2.33; O -2.41 -0.47 1.65; O -1.31 -0.44 -2.65; O 0.28 2.49 -1.75; Zn 2.65 1.25 0.92; O 1.50 -1.65 -2.13; O 2.43 -0.51 1.83; O 2.63 1.25 -1.09; O 0.81 -3.09 0.63; O -2.43 -2.30 -0.56; O 1.58 2.96 0.83"}, "cell's_gap_eV": {"r²SCAN": 1.11, "HSE06": 2.24, "DD-PBE0": 3.03, "HISS": 3.15, "HSE06, relaxed": 2.29}, "calculated_static_permittivity_in_the_correction": 14.4, "charges": [{"charge": "+1", "starting_structures": "25", "it_is": "a fluoride ion", "its_anions": [{"atom": "F", "its_metals_(and_how_many_O_each_has)": "Zn at 2.09 Å (3 O), In at 2.29 Å (5 O), In at 2.31 Å (5 O)", "Bader_charge_e": -0.8}], "from_the_chosen_site_Å": 0.26, "film's_change": {"furthest_move": "Zn by 0.94 Å", "move_over_0.5_Å": "1 Zn", "bonds_made": "1 Zn–O"}, "atoms_within_3.5_Å_xyz": "F 0.00 0.00 0.00; Zn 0.40 -1.41 1.49; In 0.46 0.33 -2.22; In -0.63 2.21 0.28; Zn 2.42 1.24 0.84; O -0.74 1.61 2.23; O 2.22 -0.53 1.76; O 1.21 -1.61 -2.16; O 2.40 1.26 -1.18; O 0.01 2.45 -1.79; O -2.46 1.62 -0.71; O 0.54 -3.11 0.53; O -2.73 -0.45 1.62; Zn -3.19 -0.21 -0.30; O -1.45 -0.39 -2.86; O 1.33 2.94 0.75", "its_own_atoms'_wavenumbers_cm⁻¹": [293, 274, 174], "formation_energy_eV": {"r²SCAN": -1.37, "HSE06": -1.14, "DD-PBE0": -0.8, "HISS": -0.77, "HSE06, relaxed": -1.11}, "of_which_the_images'_correction_in_r²SCAN_eV": 0.11, "to_add_for_a_free_energy_eV": {"against": "1 bar of F₂ and 0.2 bar of O₂", "100 °C": -0.07, "250 °C": -0.11, "400 °C": -0.14}}, {"charge": "−1", "starting_structures": "43, of which 37 shared their charge with a band, or had no bond to hold it", "it_is": "a fluoride ion, with two electrons trapped near it", "its_anions": [{"atom": "F", "its_metals_(and_how_many_O_each_has)": "In at 2.20 Å (5 O), In at 2.21 Å (5 O), Zn at 2.24 Å (2 O)", "Bader_charge_e": -0.8}], "trapped_electrons": {"of_the_highest_filled_level": "Zn with 2 O has 22% (and gains 0.56 e), Zn with 4 O has 13% (and gains 0.30 e)", "closest_of_those_metals": "Zn–Zn at 2.59 Å, against 3.07 in the perfect film"}, "from_the_chosen_site_Å": 0.31, "film's_change": {"furthest_move": "O by 1.54 Å", "move_over_0.5_Å": "2 O and 2 Zn", "bonds_broken": "1 Zn–O", "bonds_made": "2 In–O and 1 Zn–O"}, "atoms_within_3.5_Å_xyz": "F 0.00 0.00 0.00; In 0.47 0.16 -2.14; In -0.67 2.07 0.35; Zn 0.18 -1.67 1.48; Zn 2.34 1.11 0.94; O 2.09 -0.70 1.79; O 2.37 1.14 -1.11; O -0.79 1.50 2.31; O -0.02 2.34 -1.73; O -2.52 1.51 -0.65; O 1.28 -1.79 -2.10; O -1.41 -0.58 -2.79; O 1.30 2.84 0.84; Zn -3.30 -0.31 -0.23; O -2.82 -0.54 1.72", "its_own_atoms'_wavenumbers_cm⁻¹": [319, 288, 167], "trapped_electrons'_Kohn–Sham_level_from_the_conduction_edge_eV": {"r²SCAN": 0.27, "HSE06": -0.05, "DD-PBE0": -0.71, "HISS": -0.25, "HSE06, relaxed": -0.43}, "formation_energy_eV": {"r²SCAN": 1.17, "HSE06": 1.22, "DD-PBE0": 0.92, "HISS": 1.25, "HSE06, relaxed": 1.15}, "of_which_the_images'_correction_in_r²SCAN_eV": 0.08, "to_add_for_a_free_energy_eV": {"against": "1 bar of F₂ and 0.2 bar of O₂", "100 °C": -0.07}}], "between_the_charges'_forms_in_r²SCAN_Å": {"+1 and −1": 0.1}, "levels_from_the_conduction_edge_eV": {"(+1/−1)": {"r²SCAN": 1.27, "HSE06": 1.18, "DD-PBE0": 0.86, "HISS": 1.01, "HSE06, relaxed": 1.13}}, "stablest_of_these_charges_at_the_conduction_edge,_before_any_hop": {"r²SCAN": "+1", "HSE06": "+1", "DD-PBE0": "+1", "HISS": "+1", "HSE06, relaxed": "+1"}, "those_methods_agree_on_it": true, "formation_energy_of_this_site's_bare_vacancy,_before_any_settling_elsewhere,_by_charge_eV": {"+2": {"r²SCAN": 3.33, "HSE06": 3.55, "DD-PBE0": 4.26, "HISS": 4.61, "HSE06, relaxed": 3.59}, "0": {"r²SCAN": 4.09, "HSE06": 3.87, "DD-PBE0": 3.9, "HISS": 4.28, "HSE06, relaxed": 3.87}}, "energy_of_filling_it_from_½F₂,_with_electrons_at_the_conduction_edge_eV": {"from charge 0 to +1": {"r²SCAN": -5.46, "HSE06": -5.01, "DD-PBE0": -4.7, "HISS": -5.05, "HSE06, relaxed": -4.98}, "from charge +2 to +1": {"r²SCAN": -4.69, "HSE06": -4.68, "DD-PBE0": -5.06, "HISS": -5.39, "HSE06, relaxed": -4.7}}, "if_it_parts_into_that_vacancy_and_a_distant_ion": {"added_ions_compared_in_this_cell": 2, "formation_energy_of_the_lowest_at_−1_eV": {"r²SCAN": -3.01, "HSE06": -2.95, "DD-PBE0": -3.32, "HISS": -3.58, "HSE06, relaxed": -2.98}, "its_sum_with_the_neutral_vacancy's_eV": {"r²SCAN": 1.08, "HSE06": 0.92, "DD-PBE0": 0.58, "HISS": 0.7, "HSE06, relaxed": 0.89}, "that_sum_over_the_searched_form_at_−1_eV": {"r²SCAN": -0.1, "HSE06": -0.3, "DD-PBE0": -0.34, "HISS": -0.55, "HSE06, relaxed": -0.26}, "level_(+1/−1)_with_that_sum,_from_the_conduction_edge_eV": {"r²SCAN": 1.22, "HSE06": 1.03, "DD-PBE0": 0.69, "HISS": 0.74, "HSE06, relaxed": 1.0}}, "notes": ["At charge −1, in r²SCAN, HSE06 and HISS, the highest filled level lies over the conduction edge or within 0.3 eV of it, so in a larger cell the band may take its electrons.", "In r²SCAN, HSE06, DD-PBE0, HISS and relaxed HSE06 it's a shallow donor here, unless the ion can leave its site behind, and this form at −1 is at most metastable."], "note_on_the_runs": "A run of rough relaxations has up to four, with the time of all and the steps of the longest.", "run_times": ["rough r²SCAN relaxations of a search, in our DFT code, 34 runs (162 atoms): 88 to 3,012 s each on 4 vCPUs (AMD EPYC, Intel Xeon).", "relaxations with a learned potential, and not DFT (162 atoms): 6 s on one shared H100.", "r²SCAN relaxation and single point, in our DFT code, 2 runs (162 atoms): 238 to 317 s each on 8 vCPUs (AMD EPYC, Intel Xeon).", "single points in HSE06, DD-PBE0, HISS, with the search for lower states, in our DFT code, 3 runs (162 atoms): 44 to 54 s each on one H100.", "HSE06 relaxation and single point, in our DFT code, 2 runs (162 atoms): 25 to 36 s each on one H100.", "r²SCAN force constants by finite differences, in our DFT code, 3 runs (162 atoms): 238 to 414 s each on 8 vCPUs (Intel Xeon).", "the molecule F₂ in each method, with its modes, in our DFT code (2 atoms): 148 s on 8 vCPUs (AMD EPYC).", "the molecule O₂ in each method, in our DFT code (2 atoms): 46 s on one H200.", "rough r²SCAN relaxations of a search, in our DFT code (162 atoms): 7 s on one H200.", "r²SCAN relaxation and single point, in our DFT code (162 atoms): 12 s on one H200.", "HSE06 relaxation and single point, in our DFT code (162 atoms): 19 s on one H200.", "single points in r²SCAN, HSE06, DD-PBE0, HISS, with the search for lower states, in our DFT code (162 atoms): 110 s on one H200.", "single points in HSE06, with the search for lower states, in our DFT code (162 atoms): 32 s on one H200."]}